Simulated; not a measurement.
{"formula": "BaIn", "space_group": "I4/mmm", "property": "plasma frequency and Fermi velocity", "method": {"name": "r²SCAN", "program": "The DFT code and BoltzTraP2 26.3.1", "known_error": "In our tests on 28 metals, its plasma frequencies missed the measured ones by 13% in the median and were mostly too high, most of all in the magnets Fe and FeSn, at 1.7 and 2.6 times the measured."}, "notes": ["BoltzTraP2 interpolated the bands from 183 irreducible k-points. The sums over the Fermi surface are at 300 K, without spin–orbit coupling. The plasma frequency is Drude's, unscreened. All electrons are taken to have one mean free path λ, which isn't calculated. Correlations that make electrons heavier are left out."], "values": {"plasma_frequency_eV": 2.74, "rms_fermi_velocity_1e5_m_per_s": 3.73, "resistivity_times_mean_free_path_1e-16_ohm_m2": 26.3, "lowest_plasma_frequency_eV": 1.98, "highest_plasma_frequency_eV": 3.83, "resistivity_times_mean_free_path_along_best_axis_1e-16_ohm_m2": 13.8, "resistivity_times_mean_free_path_along_worst_axis_1e-16_ohm_m2": 47.9}, "structure": {"cell": {"a": 8.015, "c": 9.344}, "sites": [["Ba", "4d", 0, 0.5, 0.25], ["Ba", "4e", 0, 0, 0.1886], ["In", "8h", 0.3059, 0.3059, 0]], "relaxed_in": "r²SCAN", "starting_structure": "a calculated one from the Alexandria database"}, "ground_state": {"method": "r²SCAN", "program": "dft", "energy_above_hull_meV_per_atom": 7, "magnetic_order": "none"}, "notes_on_the_results": {"notes": ["The plasma frequency is 1.98 eV in the ab plane and 3.83 along c, with a root mean square of 2.74. On their own k-mesh, these sums have 0.77 states per eV and atom at the Fermi level.", "The resistivity times λ is 47.9 × 10⁻¹⁶ Ω m² in the ab plane and 13.8 along c, with a harmonic mean of 26.3.", "The remaining notes are on the crystal's structure and ground state.", "The crystal lies 7 meV per atom above another structure of this formula, one from the Materials Project in space group Cmcm."]}, "run_times": {"this_property": ["r²SCAN single point with band energies (8 atoms, 192 k-points, bands at 36 k-points): 16 s on 4 vCPUs (AMD EPYC).", "r²SCAN single point with band energies, 4 runs (8 atoms, 192 k-points): from 8 s (bands at 75 k-points) to 26 s (bands at 320 k-points) on 16 vCPUs (AMD EPYC), summing to 67 s.", "BoltzTraP2, band interpolation and Boltzmann transport, 3 runs (8 atoms, 6 bands): from 3 s (36 irreducible k-points) to 3 s (183 irreducible k-points) on 4 vCPUs (Intel Xeon), summing to 9 s.", "Together these used 20 vCPU-minutes."]}}